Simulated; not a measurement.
{"formula": "Cs3Tm(PO4)2", "space_group": "P-3m1", "property": "electric field gradients and quadrupole couplings", "method": {"name": "r²SCAN", "program": "our DFT code", "known_error": "In our tests on 74 crystals, 83 quadrupole couplings of various elements lay typically 10% from the measured ones, and within 25% four times in five, though small ones can be far off."}, "notes": ["The gradients are for atoms at rest. Vzz is the tensor's principal value of largest size. A coupling is the size of eQVzz/h, for the isotope's tabulated quadrupole moment Q (Stone, IAEA, INDC(NDS)-0833, 2021). A site's number counts its element's sites in the structure's order.", "Any hyperfine field from the 4f moments of Tm is left out.", "The remaining notes are on the crystal's structure and ground state.", "Tm is calculated as trivalent, with its 4f electrons held in the core, so their moment and levels are left out. Its PAW file is pslibrary's, regenerated with an added f projector that was set by agreement with VASP.", "Tm's empty 4f level may really lie below the conduction band, and narrow the gap.", "The gap in r²SCAN is usually too narrow, unless a real 4f level lies inside it."], "values": {"sites": {"Cs1": {"Vzz_1e21_V_per_m2": 0.84, "asymmetry": 0.0, "isotope": "133Cs", "quadrupole_coupling_size_MHz": 0.069, "highest_NQR_line_MHz": 0.015}, "Cs2": {"Vzz_1e21_V_per_m2": 0.174, "asymmetry": 0.0, "isotope": "133Cs", "quadrupole_coupling_size_MHz": 0.014, "highest_NQR_line_MHz": 0.003}, "Tm": {"Vzz_1e21_V_per_m2": null}, "P": {"Vzz_1e21_V_per_m2": -1.74, "asymmetry": 0.0}, "O1": {"Vzz_1e21_V_per_m2": 7.57, "asymmetry": 0.0, "Vzz_axis": "along c (towards a neighbouring P)", "isotope": "17O", "quadrupole_coupling_size_MHz": 4.69, "highest_NQR_line_MHz": 1.41}, "O2": {"Vzz_1e21_V_per_m2": 9.02, "asymmetry": 0.01, "Vzz_axis": "towards a neighbouring P", "isotope": "17O", "quadrupole_coupling_size_MHz": 5.58, "highest_NQR_line_MHz": 1.68}}}, "structure": {"cell": {"a": 5.724, "c": 8.569}, "sites": [["Cs", "1a", 0, 0, 0], ["Cs", "2d", "1/3", "2/3", 0.2279], ["Tm", "1b", 0, 0, 0.5], ["P", "2d", "1/3", "2/3", 0.704], ["O", "2d", "1/3", "2/3", 0.8822], ["O", "6i", 0.1856, 0.8144, 0.6439]], "relaxed_in": "r²SCAN", "starting_structure": "a guess, made by putting other elements into another crystal's structure, and relaxing or resizing it with learned potentials"}, "ground_state": {"method": "r²SCAN", "program": "our DFT code", "energy_above_hull_meV_per_atom": 0, "magnetic_order_without_4f_moments": "none"}, "notes_on_the_results": {"notes": ["In 10²¹ V/m², Vzz comes out as +10.8 (asymmetry 0.00) at Tm. That isn't given as a value, since the 4f electrons are frozen as a round shell, which leaves out their own gradient.", "By Löwdin's projections, O1's p orbital along the axis of Vzz holds 1.55 electrons, and the two across it 1.75 each on average; O2's p orbital along the axis of Vzz holds 1.54 electrons, and the two across it 1.76 each on average. These counts move charge from anions to cations, so they compare only between sites with like neighbours, and to about 0.03 electron. In our tests such counts followed large changes of a gradient, but not always those of about 10%."]}, "run_times": {"this_property": ["Our DFT code, r²SCAN single point with electric field gradients (14 atoms, 240 k-points): 18 s on 4 vCPUs (Intel Xeon).", "Our DFT code, r²SCAN single point (14 atoms, 240 k-points): 26 s on 4 vCPUs (Intel Xeon).", "Together these used 2.9 vCPU-minutes."]}}